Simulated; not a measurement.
{"formula": "TiPt", "space_group": "Pmma", "property": "surface energy and work function", "of": {"face": "(0 0 1)", "termination": "Pt, with Ti at 0.55 Å beneath it as cut"}, "method": {"name": "r²SCAN on a slab", "program": "dft", "known_error": "In our r²SCAN tests on four faces of Fe and Ni, work functions were 0.25 to 1.0 eV too low, and Fe's mean surface energy matched measurement; other magnets' are untested."}, "notes": ["The slab was started in the crystal's magnetic order, and no other was tried at the face.", "The surface stress is rough: in our test on one face of a metal, it went from 0.8 to 1.9 N/m with the mesh and the thickness.", "The moments are sizes, for each element's outermost atoms, however deep those lie. Each is within a sphere whose radius is about 0.4 of its atom's shortest bond, so a change in that bond at the face changes the value by that alone.", "The cut breaks 31.4 Ti–Pt (2.74 Å) and 15.7 Pt–Pt (2.93 Å) bonds per nm², for the two new faces together.", "The slab is bare and stoichiometric. A learned potential (PET-OMat) chose its cut and starting positions, from which r²SCAN relaxed it. A reconstruction may have been missed, and no other thickness was tried.", "The values leave out spin–orbit coupling.", "The remaining notes are on the crystal's structure and ground state.", "A real form can lie above another if it is made at high pressure or temperature. DFT can also misrank two forms, as r²SCAN puts rutile above anatase, and hcp Co above bcc."], "caution": "The crystal's structure or ground state is in some doubt; see the notes after the results.", "structure": {"cell": {"a": 4.594, "b": 2.774, "c": 4.854}, "sites": [["Ti", "2e", 0.25, 0, 0.1992], ["Pt", "2f", 0.25, 0.5, 0.687]], "relaxed_in": "r²SCAN", "starting_structure": "a calculated one from the Materials Project", "slab": {"atoms": 16, "thickness_A": 19.4, "surface_cell": {"a": 2.77, "b": 4.59, "gamma": 90.0}}}, "values": {"surface_energy_J_per_m2": 1.89, "work_function_eV": 4.61, "tensile_surface_stress_averaged_over_directions_N_per_m": 0.3, "outer_atoms_move_out_from_slab_middle_A": {"Pt": -0.17}, "moment_within_spheres_of_topmost_atoms_μB": {"Ti": 1.04}, "their_moment_within_spheres_in_the_crystal_μB": {"Ti": 0.33}}, "ground_state": {"method": "r²SCAN", "program": "dft", "energy_above_hull_meV_per_atom": 7, "magnetic_order": "antiferromagnetic", "kind_of_order_is_decided_in_this_method": false}, "notes_on_the_results": {"notes": ["Another cut of this face gives 1.88 J/m².", "The remaining notes are on the crystal's structure and ground state.", "The crystal lies 7 meV per atom above another structure of this formula, one built by analogy in space group P2_1/m.", "The magnetic order is undecided, since the lowest states are too close to rank with confidence. DFT often gives a metal weak moments that the real one lacks, so this one's may not be real."]}, "run_times": {"this_property": ["The learned potential PET-OMat, first guess at the structure, which DFT may not use (8 atoms): 9 s on 4 vCPUs (Intel Xeon).", "The learned potential PET-OMat, screening and relaxations of candidate slabs, 3 runs (at most 96 atoms): from 29 s (1 face) to 73 s (12 faces) on 16 vCPUs, summing to 2.3 min.", "r²SCAN relaxation in a fixed cell, 3 runs (spin-polarised, cell with vacuum): from 2.9 min (16 atoms, 104 k-points, 3 steps) to 3.8 min (32 atoms, 39 k-points, 5 steps) on 16 vCPUs, summing to 9.7 min.", "r²SCAN relaxation in a fixed cell (24 atoms, 52 k-points, spin-polarised, cell with vacuum, 7 steps): 7.7 min on 32 vCPUs (AMD EPYC).", "r²SCAN single point, 6 runs (spin-polarised): from 30 s (8 atoms, 1,680 k-points) to 3.9 min (16 atoms, 240 k-points, cell with vacuum) on 16 vCPUs (AMD EPYC), summing to 10 min.", "r²SCAN single point (32 atoms, 100 k-points, spin-polarised, cell with vacuum): 39 min on 32 vCPUs (Intel Xeon).", "r²SCAN relaxation in a fixed cell, with its SCF unconverged (24 atoms, 52 k-points, spin-polarised, cell with vacuum, 2 steps): 6.0 min on 16 vCPUs (AMD EPYC).", "r²SCAN single point, with its SCF unconverged (32 atoms, 100 k-points, spin-polarised, cell with vacuum): 14 min on 16 vCPUs (AMD EPYC).", "Together these used 36 vCPU-hours.", "These runs were for 4 cuts of its faces together."]}}